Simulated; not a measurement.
{"material": "Fm-3m CaSe(100) on Pnma GeSe(100)", "family": "junctions of semiconductors and insulators", "design": {"substrate": "GeSe", "film": "CaSe", "fit": 1}, "method": "One abrupt interface between two stoichiometric slabs in vacuum, at 0 K, with the film strained to the substrate. Indices are on the axes of each space group's standard setting. Each crystal was relaxed beforehand in r²SCAN+rVV10 in VASP. The learned potential PET-MAD ranked its faces and endings, and with D3 chose the arrangement, and but for magnetic metals and some other magnets set the film's thinning and inner displacements and each slab's far face, which DFT holds as they are. r²SCAN+rVV10 in our DFT code (PAW, 480 eV, dipole correction) relaxed up to 6 Å on each side of the interface, and the same atoms of each slab alone, for up to three pairs of endings. The values are those of the pair with the highest work of separation less the cost of its two cuts, which is the potential's less what the bare slabs gain in DFT. Band edges are those of the unstrained bulk crystals in HSE06, plus any spin–orbit shift from r²SCAN in VASP, lined up by the atoms' potentials in each slab's middle, and followed to the interface along any field there.", "check_against_measurements": {"summary": "The valence offsets were compared with published measurements on 103 pairs, whatever face was measured, and the conduction offsets on 40, many of them derived from measured gaps. They were 0.91 and 0.93 eV off (root mean square). Half of the valence offsets were within 0.38 eV, but 19 missed by over 1 eV, and the worst by 3.9 eV. Sorted afterwards, those with a face that is said to be made neutral by a partly filled plane, or with a warning of a field, did no better than predicting no change, and those with a gap of over 6 eV were about 1.2 eV off. The work and the dipole are unchecked. About a fifth of the library was added after this comparison: most of its magnets, ordered alloys and semimetals, every crystal of over 24 atoms, and those with Pr, Nd or a noble gas.", "properties": {"valence offset": {"bar": "missed, with a mean error in a change of 0.92 eV, against a bar of 0.35 and 1.76 for predicting no change", "least_change_taken_as_resolved": "0.95 eV"}, "conduction offset": {"bar": "missed, with a mean error in a change of 0.70 eV, against a bar of 0.35 and 1.42 for predicting no change", "least_change_taken_as_resolved": "0.95 eV"}}}, "known_limit": "Our DFT code often warns that a k-mesh, which is shifted off Γ, lacks the crystal's symmetry. For 107 bulk crystals with that warning, the HSE06 gaps were within 0.1 eV of VASP's. Its effect on the slabs is untested.", "warnings": ["Nothing tests how far the two crystals would react in time, or whether this interface could be grown. Other faces, endings or oxygen contents can give very different values."], "caution": "Some of these results are doubtful; see the notes after them.", "substrate": {"formula": "GeSe", "space_group": "Pnma", "lattice_lengths_A": [10.904, 3.785, 4.571], "face": "(100)", "cells_in_the_ending": 1, "outer_planes_before_relaxing": "GeSe, GeSe at 2.6 Å", "on_the_relaxed_bare_face": "each element's outermost atom lies at a depth of 0.0 Å for Ge and 0.2 Å for Se", "hse06_gap_eV": 1.33, "r2scan_rvv10_gap_without_spin_orbit_coupling_eV": 1.04, "spin_orbit_coupling_included": true, "bare_ionisation_energy_eV": 4.96, "bare_electron_affinity_eV": 3.63}, "film": {"formula": "CaSe", "space_group": "Fm-3m", "lattice_lengths_A": [5.92, 5.92, 5.92], "face": "(100)", "cells_in_the_ending": 1, "outer_planes_before_relaxing": "CaSe, CaSe at 3.0 Å", "on_the_relaxed_bare_face": "each element's outermost atom lies at a depth of 0.0 Å for Se and 0.1 Å for Ca", "note": "The lattice lengths are the unstrained crystal's, and the bare levels the strained film's.", "hse06_gap_eV": 2.85, "r2scan_rvv10_gap_without_spin_orbit_coupling_eV": 2.46, "spin_orbit_coupling_included": true, "bare_ionisation_energy_eV": 5.0, "bare_electron_affinity_eV": 2.16}, "fit": "6 cells of CaSe(100) on 6 of GeSe(100), with [03-1] along [001], in 103.8 Å² and 204 atoms; the film is strained by +3.9% and −5.0% in the plane and +0.4% along its normal", "values": {"valence_offset_eV": -0.48, "conduction_offset_eV": 1.04, "work_of_separation_J_per_m2": 0.4, "shortest_distance_across_A": 3.17, "interface_dipole_eV": -0.44, "alignment": "straddling (type I), with the lower conduction edge in GeSe and the higher valence edge in GeSe"}, "standard_errors": {}, "definitions": {"valence_offset_eV": "The film's valence edge less the substrate's.", "conduction_offset_eV": "The film's conduction edge less the substrate's.", "work_of_separation_J_per_m2": "The energy to part the interface into two relaxed slabs, with the film still strained.", "shortest_distance_across_A": "The shortest distance between an atom of the substrate and one of the film.", "interface_dipole_eV": "How far joining raises the film's levels against the substrate's, from where a common vacuum level puts them."}, "search": ["the learned potential PET-MAD, with D3's dispersion, relaxed 32 placings, and has a work of separation of 0.43 J/m² for this one", "GeSe ends, before relaxing and in one cell of its face, in GeSe, GeSe at 2.6 Å", "CaSe ends, before relaxing and in one cell of its face, in CaSe, CaSe at 3.0 Å"], "other_endings": [], "bonding": "shortest distance across 3.17 Å (Se–Ge, the film's atom first); contacts within 1.17 times their covalent radii and 0.7 Å of both atoms' shortest: Ca–Ge 1.9 per nm² at 3.40–3.46 Å, Ca–Se 1.0 per nm² at 3.42 Å", "structure": {"cell_A": [[0.0, 9.142, 0.0], [-11.356, -4.571, 0.0], [0.0, 0.0, 60.48]], "symbols": "Ge Se Se Ge Ge Se Se Ge Ge Se Se Ge Ge Se Se Ge Ge Se Se Ge Ge Se Se Ge Ge Se Se Ge Ge Se Se Ge Ge Se Se Ge Ge Se Se Ge Ge Se Se Ge Ge Se Se Ge Ge Se Se Ge Ge Se Se Ge Ge Se Se Ge Ge Se Se Ge Ge Se Se Ge Ge Se Se Ge Ge Se Se Ge Ge Se Se Ge Ge Se Se Ge Ge Se Se Ge Ge Se Se Ge Ge Se Se Ge Ge Se Se Ge Ge Se Se Ge Ge Se Se Ge Ge Se Se Ge Ge Se Se Ge Ge Se Se Ge Ca Se Ca Se Ca Se Ca Se Ca Se Ca Se Ca Se Ca Se Ca Se Ca Se Ca Se Ca Se Ca Se Ca Se Ca Se Ca Se Ca Se Ca Se Ca Se Ca Se Ca Se Ca Se Ca Se Ca Se Ca Se Ca Se Ca Se Ca Se Ca Se Ca Se Ca Se Ca Se Ca Se Ca Se Ca Se Ca Se Ca Se Ca Se Ca Se Ca Se Ca Se Ca Se", "substrate_atoms": 120, "positions_from_the_learned_potential_A": [[-4.74, 2.82, 7.38], [-6.63, 4.54, 7.59], [-4.73, 2.26, 9.85], [-6.63, 0.55, 10.07], [-4.73, 4.04, 12.9], [-6.62, 2.34, 13.17], [-4.73, 0.05, 15.39], [-6.62, 1.75, 15.66], [-4.73, 2.82, 18.35], [-6.62, 4.52, 18.62], [-4.73, 2.23, 20.85], [-6.62, 0.53, 21.11], [-4.73, 4.04, 23.8], [-6.62, 2.34, 24.07], [-4.73, 0.05, 26.3], [-6.62, 1.75, 26.57], [-4.75, 2.78, 29.48], [-6.61, 4.52, 29.62], [-4.77, 2.19, 32.01], [-6.66, 0.36, 32.02], [-4.74, -1.75, 7.38], [-6.63, -0.03, 7.59], [-4.73, 6.83, 9.85], [-6.63, 5.12, 10.07], [-4.73, -0.53, 12.9], [-6.62, -2.23, 13.17], [-4.73, 4.62, 15.39], [-6.62, 6.33, 15.66], [-4.73, -1.75, 18.35], [-6.62, -0.05, 18.62], [-4.73, 6.81, 20.85], [-6.62, 5.1, 21.11], [-4.73, -0.53, 23.8], [-6.62, -2.23, 24.07], [-4.73, 4.62, 26.3], [-6.62, 6.33, 26.57], [-4.7, -1.73, 29.36], [-6.62, -0.06, 29.48], [-4.71, 6.82, 31.91], [-6.58, 5.03, 32.09], [-0.95, 2.82, 7.38], [-2.84, 4.54, 7.59], [-0.95, 2.26, 9.85], [-2.84, 0.55, 10.07], [-0.95, 4.04, 12.9], [-2.84, 2.34, 13.17], [-0.95, 0.05, 15.39], [-2.84, 1.75, 15.66], [-0.95, 2.82, 18.35], [-2.84, 4.52, 18.62], [-0.95, 2.23, 20.85], [-2.84, 0.53, 21.11], [-0.95, 4.04, 23.8], [-2.84, 2.34, 24.07], [-0.95, 0.05, 26.3], [-2.84, 1.75, 26.57], [-0.97, 2.79, 29.42], [-2.86, 4.5, 29.67], [-0.95, 2.25, 31.92], [-2.83, 0.51, 32.13], [-0.95, 7.39, 7.38], [-2.84, -0.03, 7.59], [-0.95, 6.83, 9.85], [-2.84, 5.12, 10.07], [-0.95, 8.61, 12.9], [-2.84, 6.91, 13.17], [-0.95, 4.62, 15.39], [-2.84, 6.33, 15.66], [-0.95, 7.39, 18.35], [-2.84, -0.05, 18.62], [-0.95, 6.81, 20.85], [-2.84, 5.1, 21.11], [-0.95, 8.61, 23.8], [-2.84, 6.91, 24.07], [-0.95, 4.62, 26.3], [-2.84, 6.33, 26.57], [-0.95, 7.46, 29.26], [-2.85, 0.01, 29.58], [-0.94, 6.87, 31.72], [-2.78, 5.17, 32.09], [-8.52, -1.75, 7.38], [-10.41, -0.03, 7.59], [-8.52, -2.31, 9.85], [-10.41, -4.02, 10.07], [-8.52, -0.53, 12.9], [-10.41, -2.23, 13.17], [-8.52, 4.62, 15.39], [-10.41, -2.82, 15.66], [-8.52, -1.75, 18.35], [-10.41, -0.05, 18.62], [-8.52, -2.34, 20.85], [-10.41, -4.04, 21.11], [-8.52, -0.53, 23.8], [-10.41, -2.23, 24.07], [-8.52, 4.62, 26.3], [-10.41, -2.82, 26.57], [-8.49, -1.79, 29.4], [-10.4, -0.09, 29.62], [-8.49, -2.36, 31.97], [-10.41, -4.03, 32.12], [-8.52, 2.82, 7.38], [-10.41, 4.54, 7.59], [-8.52, 2.26, 9.85], [-10.41, 0.55, 10.07], [-8.52, 4.04, 12.9], [-10.41, 2.34, 13.17], [-8.52, 0.05, 15.39], [-10.41, 1.75, 15.66], [-8.52, 2.82, 18.35], [-10.41, 4.52, 18.62], [-8.52, 2.23, 20.85], [-10.41, 0.53, 21.11], [-8.52, 4.04, 23.8], [-10.41, 2.34, 24.07], [-8.52, 0.05, 26.3], [-10.41, 1.75, 26.57], [-8.52, 2.82, 29.38], [-10.39, 4.56, 29.66], [-8.52, 2.21, 31.87], [-10.46, 0.57, 32.03], [-0.08, 0.24, 52.98], [-2.92, 1.39, 53.1], [-2.91, 1.38, 50.12], [-0.08, 0.25, 50.08], [-0.08, 0.24, 47.13], [-2.92, 1.39, 47.13], [-2.92, 1.39, 44.16], [-0.08, 0.24, 44.16], [-0.08, 0.24, 41.19], [-2.92, 1.39, 41.19], [-2.92, 1.38, 38.21], [-0.09, 0.23, 38.25], [-0.04, 0.21, 35.32], [-2.91, 1.37, 35.28], [-1.97, 4.05, 52.98], [-4.81, 5.2, 53.1], [-4.81, 5.19, 50.12], [-1.98, 4.05, 50.08], [-1.98, 4.05, 47.13], [-4.82, 5.2, 47.13], [-4.82, 5.2, 44.16], [-1.98, 4.05, 44.16], [-1.98, 4.05, 41.19], [-4.82, 5.2, 41.19], [-4.81, 5.19, 38.2], [-1.98, 4.05, 38.23], [-1.96, 4.03, 35.25], [-4.82, 5.2, 35.27], [-3.86, -1.28, 52.98], [-6.7, -0.14, 53.1], [-6.7, -0.14, 50.12], [-3.87, -1.28, 50.08], [-3.87, -1.28, 47.13], [-6.71, -0.14, 47.13], [-6.71, -0.14, 44.16], [-3.87, -1.28, 44.16], [-3.87, -1.28, 41.19], [-6.71, -0.14, 41.19], [-6.7, -0.13, 38.2], [-3.87, -1.28, 38.22], [-3.87, -1.3, 35.24], [-6.71, -0.11, 35.23], [-5.76, 2.53, 52.98], [-8.6, 3.67, 53.1], [-8.59, 3.67, 50.12], [-5.76, 2.53, 50.08], [-5.76, 2.53, 47.13], [-8.6, 3.67, 47.13], [-8.6, 3.67, 44.16], [-5.76, 2.53, 44.16], [-5.76, 2.53, 41.19], [-8.6, 3.67, 41.19], [-8.59, 3.67, 38.21], [-5.75, 2.53, 38.23], [-5.75, 2.56, 35.26], [-8.59, 3.69, 35.3], [-7.65, -2.8, 52.98], [-10.49, -1.66, 53.1], [-10.48, -1.66, 50.12], [-7.65, -2.8, 50.08], [-7.65, -2.8, 47.13], [-10.49, -1.66, 47.13], [-10.49, -1.66, 44.16], [-7.65, -2.8, 44.16], [-7.65, -2.8, 41.19], [-10.49, -1.66, 41.19], [-10.5, -1.67, 38.21], [-7.65, -2.79, 38.24], [-7.7, -2.77, 35.31], [-10.49, -1.68, 35.3], [-9.54, 1.01, 52.98], [-1.02, 6.72, 53.1], [-1.02, 6.72, 50.12], [-9.55, 1.01, 50.08], [-9.55, 1.0, 47.13], [-1.03, 6.72, 47.13], [-1.03, 6.72, 44.16], [-9.55, 1.0, 44.16], [-9.55, 1.0, 41.19], [-1.03, 6.72, 41.19], [-1.03, 6.71, 38.2], [-9.55, 1.01, 38.24], [-9.55, 1.01, 35.31], [-1.03, 6.7, 35.26]], "relaxed_positions_A": [[-4.74, 2.82, 7.38], [-6.63, 4.54, 7.59], [-4.73, 2.26, 9.85], [-6.63, 0.55, 10.07], [-4.73, 4.04, 12.9], [-6.62, 2.34, 13.17], [-4.73, 0.05, 15.39], [-6.62, 1.75, 15.66], [-4.73, 2.82, 18.35], [-6.62, 4.52, 18.62], [-4.73, 2.23, 20.85], [-6.62, 0.53, 21.11], [-4.73, 4.04, 23.8], [-6.62, 2.34, 24.07], [-4.73, 0.05, 26.3], [-6.62, 1.75, 26.57], [-4.75, 2.76, 29.48], [-6.61, 4.51, 29.6], [-4.78, 2.18, 32.0], [-6.67, 0.38, 32.02], [-4.74, -1.75, 7.38], [-6.63, -0.03, 7.59], [-4.73, 6.83, 9.85], [-6.63, 5.12, 10.07], [-4.73, -0.53, 12.9], [-6.62, -2.23, 13.17], [-4.73, 4.62, 15.39], [-6.62, 6.33, 15.66], [-4.73, -1.75, 18.35], [-6.62, -0.05, 18.62], [-4.73, 6.81, 20.85], [-6.62, 5.1, 21.11], [-4.73, -0.53, 23.8], [-6.62, -2.23, 24.07], [-4.73, 4.62, 26.3], [-6.62, 6.33, 26.57], [-4.7, -1.73, 29.35], [-6.62, -0.07, 29.46], [-4.72, 6.83, 31.89], [-6.56, 5.03, 32.1], [-0.95, 2.82, 7.38], [-2.84, 4.54, 7.59], [-0.95, 2.26, 9.85], [-2.84, 0.55, 10.07], [-0.95, 4.04, 12.9], [-2.84, 2.34, 13.17], [-0.95, 0.05, 15.39], [-2.84, 1.75, 15.66], [-0.95, 2.82, 18.35], [-2.84, 4.52, 18.62], [-0.95, 2.23, 20.85], [-2.84, 0.53, 21.11], [-0.95, 4.04, 23.8], [-2.84, 2.34, 24.07], [-0.95, 0.05, 26.3], [-2.84, 1.75, 26.57], [-0.98, 2.77, 29.4], [-2.86, 4.49, 29.65], [-0.95, 2.27, 31.9], [-2.82, 0.53, 32.16], [-0.95, 7.39, 7.38], [-2.84, -0.03, 7.59], [-0.95, 6.83, 9.85], [-2.84, 5.12, 10.07], [-0.95, 8.61, 12.9], [-2.84, 6.91, 13.17], [-0.95, 4.62, 15.39], [-2.84, 6.33, 15.66], [-0.95, 7.39, 18.35], [-2.84, -0.05, 18.62], [-0.95, 6.81, 20.85], [-2.84, 5.1, 21.11], [-0.95, 8.61, 23.8], [-2.84, 6.91, 24.07], [-0.95, 4.62, 26.3], [-2.84, 6.33, 26.57], [-0.96, 7.47, 29.23], [-2.85, 0.01, 29.56], [-0.94, 6.87, 31.69], [-2.79, 5.18, 32.09], [-8.52, -1.75, 7.38], [-10.41, -0.03, 7.59], [-8.52, -2.31, 9.85], [-10.41, -4.02, 10.07], [-8.52, -0.53, 12.9], [-10.41, -2.23, 13.17], [-8.52, 4.62, 15.39], [-10.41, -2.82, 15.66], [-8.52, -1.75, 18.35], [-10.41, -0.05, 18.62], [-8.52, -2.34, 20.85], [-10.41, -4.04, 21.11], [-8.52, -0.53, 23.8], [-10.41, -2.23, 24.07], [-8.52, 4.62, 26.3], [-10.41, -2.82, 26.57], [-8.49, -1.79, 29.39], [-10.41, -0.1, 29.59], [-8.48, -2.35, 31.96], [-10.4, -4.01, 32.12], [-8.52, 2.82, 7.38], [-10.41, 4.54, 7.59], [-8.52, 2.26, 9.85], [-10.41, 0.55, 10.07], [-8.52, 4.04, 12.9], [-10.41, 2.34, 13.17], [-8.52, 0.05, 15.39], [-10.41, 1.75, 15.66], [-8.52, 2.82, 18.35], [-10.41, 4.52, 18.62], [-8.52, 2.23, 20.85], [-10.41, 0.53, 21.11], [-8.52, 4.04, 23.8], [-10.41, 2.34, 24.07], [-8.52, 0.05, 26.3], [-10.41, 1.75, 26.57], [-8.51, 2.82, 29.37], [-10.39, 4.56, 29.64], [-8.51, 2.21, 31.86], [-10.47, 0.57, 32.01], [-0.07, 0.24, 52.95], [-2.91, 1.38, 53.08], [-2.91, 1.38, 50.09], [-0.08, 0.24, 50.05], [-0.08, 0.24, 47.11], [-2.92, 1.38, 47.11], [-2.92, 1.38, 44.14], [-0.08, 0.24, 44.14], [-0.08, 0.24, 41.16], [-2.92, 1.38, 41.16], [-2.92, 1.38, 38.21], [-0.08, 0.23, 38.23], [-0.04, 0.21, 35.35], [-2.9, 1.37, 35.22], [-1.97, 4.05, 52.95], [-4.81, 5.19, 53.08], [-4.8, 5.19, 50.09], [-1.97, 4.05, 50.05], [-1.97, 4.05, 47.11], [-4.81, 5.19, 47.11], [-4.81, 5.19, 44.14], [-1.97, 4.05, 44.14], [-1.97, 4.05, 41.16], [-4.81, 5.19, 41.16], [-4.81, 5.19, 38.2], [-1.98, 4.04, 38.2], [-1.96, 4.03, 35.26], [-4.83, 5.2, 35.23], [-3.86, -1.28, 52.95], [-6.7, -0.14, 53.08], [-6.7, -0.14, 50.09], [-3.87, -1.28, 50.05], [-3.87, -1.28, 47.11], [-6.71, -0.14, 47.11], [-6.71, -0.14, 44.14], [-3.87, -1.28, 44.14], [-3.87, -1.28, 41.16], [-6.71, -0.14, 41.16], [-6.7, -0.13, 38.2], [-3.87, -1.28, 38.19], [-3.86, -1.3, 35.25], [-6.71, -0.11, 35.16], [-5.75, 2.53, 52.95], [-8.59, 3.67, 53.08], [-8.59, 3.67, 50.09], [-5.76, 2.53, 50.05], [-5.76, 2.53, 47.11], [-8.6, 3.67, 47.11], [-8.6, 3.67, 44.14], [-5.76, 2.53, 44.14], [-5.76, 2.53, 41.16], [-8.6, 3.67, 41.16], [-8.59, 3.67, 38.21], [-5.75, 2.53, 38.2], [-5.76, 2.56, 35.26], [-8.59, 3.68, 35.26], [-7.65, -2.81, 52.95], [-10.49, -1.66, 53.08], [-10.48, -1.66, 50.09], [-7.65, -2.8, 50.05], [-7.65, -2.81, 47.11], [-10.49, -1.66, 47.11], [-10.49, -1.66, 44.14], [-7.65, -2.81, 44.14], [-7.65, -2.81, 41.16], [-10.49, -1.66, 41.16], [-10.5, -1.66, 38.21], [-7.65, -2.79, 38.21], [-7.7, -2.78, 35.31], [-10.5, -1.68, 35.26], [-9.54, 1.0, 52.95], [-1.02, 6.72, 53.08], [-1.02, 6.72, 50.09], [-9.54, 1.01, 50.05], [-9.54, 1.0, 47.11], [-1.03, 6.72, 47.11], [-1.03, 6.72, 44.14], [-9.54, 1.0, 44.14], [-9.54, 1.0, 41.16], [-1.03, 6.72, 41.16], [-1.04, 6.71, 38.2], [-9.54, 1.0, 38.22], [-9.56, 1.01, 35.32], [-1.03, 6.7, 35.22]], "largest_force_eV_per_A": 0.061}, "notes_on_the_results": {"warnings": ["The calculated cell of GeSe differs in shape from its measured one by over 5%, so the fit and the strains may not be the real crystal's."]}, "run_times": ["structure search with the learned potential PET-MAD and D3 (204 atoms): 307 s on 16 vCPUs (Intel Xeon).", "r²SCAN+rVV10 potentials and edges of a bulk crystal in our DFT code, 2 runs (2 to 8 atoms): 7 to 9 s each on 16 vCPUs (AMD EPYC).", "HSE06 band edges of a bulk crystal in our DFT code, 2 runs (2 to 8 atoms): 5 to 10 s each on 16 vCPUs (AMD EPYC).", "r²SCAN+rVV10 relaxation of a slab in our DFT code, 3 runs (84 to 204 atoms): 103 to 671 s each on 16 vCPUs (Intel Xeon).", "r²SCAN+rVV10 single point of a slab in our DFT code (204 atoms): 491 s on 60 vCPUs (Intel Xeon).", "r²SCAN+rVV10 single point of a slab in our DFT code, 2 runs (84 to 120 atoms): 100 to 211 s each on 16 vCPUs (Intel Xeon)."]}